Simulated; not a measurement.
{"formula": "Cu3N", "space_group": "Pm-3m", "property": "the optical frequencies, with the atoms that move in each", "method": {"name": "lattice dynamics at Γ, starting from the crystal as relaxed in PBEsol", "program": "our DFT code", "run_in": "PBEsol", "as_run": ["Our DFT code calculated the vibrations at Γ by perturbation theory in PBEsol, for the relaxed crystal."], "in_general": "The harmonic frequencies at the zone centre of the primitive cell are calculated in the ground state's own method and magnetic order, for a metal or an insulator. They leave out the longitudinal shift, anharmonicity and the rest of the zone, so they can't show that a crystal is stable. Against 15 or more crystals' measurements, r²SCAN's and HSE06's highest frequency was typically 2 or 3% off, more if soft. Our DFT code gives the force constants, or VASP the forces on displaced atoms, from which our own scripts take them. The scripts impose the crystal's symmetry and the acoustic sum rule, and find the modes."}, "notes": ["Our DFT code calculated the vibrations at Γ by perturbation theory in PBEsol, for the relaxed crystal."], "values": {"lowest_optical_vibration_at_Γ_in_cm⁻¹": 92, "highest_vibration_at_Γ_without_the_longitudinal_shift_in_cm⁻¹": 672}, "structure": {"cell": {"a": 3.765}, "sites": [["Cu", "3c", 0, 0.5, 0.5], ["N", "1b", 0.5, 0.5, 0.5]], "relaxed_in": "PBEsol", "starting_structure": "a measured one from the Crystallography Open Database"}, "notes_on_the_results": {"notes": ["Optical vibrations at Γ in cm⁻¹, each with the element that has the largest share of its kinetic energy: 92 (×3, 100% Cu), 152 (×3, 88% Cu), 672 (×3, 81% N).", "Each element's frequency in cm⁻¹, if one of its atoms moved in every primitive cell, all in step, with the other atoms held, as a root mean square over sites and directions: Cu 194 and N 608. That leaves out the forces between an atom and its own copies, the nearest 3.8 Å away, so an atom that moved alone could be far faster. The root mean square of all the frequencies at Γ, with the three acoustic ones as zero, is 348 cm⁻¹."]}, "run_times": {"this_calculation": ["Our DFT code, PBEsol DFPT Γ-point phonons with their ground state (4 atoms, 4,000 k-points): 41 s on 16 vCPUs (AMD EPYC)."]}}